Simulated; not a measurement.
{"formula": "YAg8Ga4", "space_group": "I4/mmm", "property": "orbital make-up of the electronic states", "method": {"name": "r²SCAN, with Löwdin's projections of the states", "program": "our DFT code", "known_error": "In our tests on 61 crystals, our DFT code and VASP agreed within 0.05 eV on a centre and 1 point on a share nine times in ten, but another choice of orbitals often changes a share by 10 to 60% of itself, and typically moves a centre by 0.1 eV, or by 0.3 for an early metal's d and 0.7 for a metal's p."}, "notes": ["Our DFT code projects the states on free atoms' orbitals, made orthogonal by Löwdin's method, and our own script averages over energy, so counts and shares are approximate.", "A shell's centre is the mean energy of the middle 80% of its filled states, over all its element's atoms, and its marks are the means around their 10% and 90% points. Its count includes its share of the bonds, so a formally empty shell has one too.", "Energies are from the Fermi level, and states are counted down to −12 eV, or −17 for Y 4d, Ga 4s and Ga 4p. A shell may have gaps between its marks, so its centre is a mean and needn't be a level. Weight in a distant band can pull a mark far out, and the centre too.", "Densities of states are of both spins, and are converged to about 5%, except beside narrow peaks and in dips. Those at the Fermi level are averaged over about 0.1 eV, so beside a steep edge they take in its tail.", "The rest of the states lies in shells that aren't named, such as most elements' outer s, or in no orbital, as between the atoms. Most metals' empty p shells aren't projected on, so their neighbours' counts and shares take in part of that weight.", "The d shell of Y is wide enough to take in part of the neighbours' states, so its weight in the filled states and at the Fermi level can be too high."], "structure": {"cell": {"a": 9.298, "c": 5.293}, "sites": [["Y", "2a", 0, 0, 0], ["Ag", "8i", 0.3474, 0, 0], ["Ag", "8j", 0.2845, 0.5, 0], ["Ga", "8f", 0.25, 0.25, 0.25]], "relaxed_in": "r²SCAN", "starting_structure": "a calculated one from the Alexandria database"}, "values": {"filled_shells": {"Y 4d": {"electrons_per_atom": 2.1, "centre_eV": -2.29, "lower_mark_eV": -6.6, "upper_mark_eV": -0.2}, "Ag 4d": {"electrons_per_atom": 9.8, "centre_eV": -5.27, "lower_mark_eV": -6.4, "upper_mark_eV": -4.0}, "Ga 4s": {"electrons_per_atom": 1.2, "centre_eV": -7.18, "lower_mark_eV": -9.8, "upper_mark_eV": -1.8}, "Ga 4p": {"electrons_per_atom": 2.7, "centre_eV": -3.65, "lower_mark_eV": -7.6, "upper_mark_eV": -0.7}}, "states_at_the_fermi_level_per_eV_per_atom": 0.31, "mean_states_per_eV_per_atom_in_ranges_from_the_fermi_level": {"−1.5 to 0 eV": 0.33, "−0.3 to 0 eV": 0.3, "0 to 0.3 eV": 0.29, "0 to 1.5 eV": 0.29}, "shares_at_the_fermi_level_percent": {"Ga 4p": 32, "Y 4d": 25, "Ag 4d": 10, "Ga 4s": 6, "the rest": 27}, "states_at_the_fermi_level_per_eV_per_atom_of_its_element": {"Y 4d": 1.04, "Ag 4d": 0.051, "Ga 4s": 0.065, "Ga 4p": 0.32}}, "ground_state": {"method": "r²SCAN", "program": "our DFT code", "energy_above_hull_meV_per_atom": 49, "magnetic_order": "none"}, "notes_on_the_results": {"notes": ["Within 1.5 eV of the Fermi level the density of states, per eV and atom and averaged over about 0.1 eV, is highest (0.39) at +0.40 eV. Within 1.5 eV of the Fermi level it is lowest (0.20) at +0.80 eV."]}, "run_times": {"this_property": ["Our DFT code, r²SCAN single point with density of states (13 atoms, 8×8×8 k-mesh, 14×14×14 k-mesh for the density of states): 34 s on 16 vCPUs (AMD EPYC)."]}}